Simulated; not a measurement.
{"formula": "Ba4CaTa3O12", "space_group": "Im-3m", "property": "plasma frequency and Fermi velocity", "method": {"name": "r²SCAN", "program": "The DFT code and BoltzTraP2 26.3.1", "known_error": "In our tests on 28 metals, its plasma frequencies missed the measured ones by 13% in the median and were mostly too high, most of all in the magnets Fe and FeSn, at 1.7 and 2.6 times the measured."}, "notes": ["BoltzTraP2 interpolated the bands from 35 irreducible k-points. The sums over the Fermi surface are at 300 K, without spin–orbit coupling. The plasma frequency is Drude's, unscreened. All electrons are taken to have one mean free path λ, which isn't calculated. Correlations that make electrons heavier are left out."], "caution": "The crystal's structure or ground state is in some doubt; see the notes after the results.", "structure": {"cell": {"a": 8.318}, "sites": [["Ba", "8c", 0.25, 0.25, 0.25], ["Ca", "2a", 0, 0, 0], ["Ta", "6b", 0, 0.5, 0.5], ["O", "12d", 0.25, 0, 0.5], ["O", "12e", 0.2684, 0, 0]], "relaxed_in": "r²SCAN", "starting_structure": "a calculated one from the Alexandria database"}, "values": {"plasma_frequency_eV": 2.15, "rms_fermi_velocity_1e5_m_per_s": 3.03, "resistivity_times_mean_free_path_1e-16_ohm_m2": 33.8}, "ground_state": {"method": "r²SCAN", "program": "dft", "energy_above_hull_meV_per_atom": 50, "magnetic_order": "none"}, "notes_on_the_results": {"notes": ["On their own k-mesh, these sums have 0.28 states per eV and atom at the Fermi level.", "The remaining notes are on the crystal's structure and ground state.", "The ground state's Fermi level lies about 0.3 eV above a gap of about 3.7 eV, with 1 electron between them for every 20 atoms. A functional without exact exchange, or a high symmetry, can spread out a carrier that the real crystal traps."]}, "run_times": {"this_property": ["r²SCAN single point with band energies (20 atoms, 6×6×6 k-mesh, bands at 20 k-points): 25 s on 4 vCPUs (Intel Xeon).", "r²SCAN single point with band energies, 2 runs (20 atoms, 6×6×6 k-mesh): 11 s (bands at 35 k-points) and 46 s (bands at 320 k-points) on 16 vCPUs (Intel Xeon).", "BoltzTraP2, band interpolation and Boltzmann transport, 2 runs (20 atoms, 3 bands): 3 s (20 irreducible k-points) and 4 s (35 irreducible k-points) on 4 vCPUs (AMD EPYC).", "Together these used 17 vCPU-minutes."]}}